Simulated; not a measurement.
{"formula": "U3Si", "space_group": "I4/mcm", "property": "relaxed structure and ground state", "method": {"name": "revPBE+D3", "program": "dft", "in_general": "The crystal is relaxed with density functional theory in a plane-wave PAW code, using revPBE+D3, with spin. That is revPBE, a GGA functional, with the D3(BJ) correction for dispersion forces. DFT starts from a learned potential's guess (PET-MAD or PET-OMat) where that lies near the starting structure, and from the starting structure too where the guess goes far. A few collinear magnetic orders are tried wherever a moment survives, and the relaxation keeps the starting symmetry unless such an order lowers it. All this is at 0 K, for perfectly ordered crystals, without zero-point energy, spin–orbit coupling or a Hubbard U.", "caveats": ["Spin–orbit coupling, which is left out, splits the 5f bands of uranium, and DFT can miss strong correlation in them, so the real states at the Fermi level may be quite different."]}, "notes": ["Uranium has no stable isotope, so this crystal is radioactive."], "values": {"volume_Å3_per_atom": 18.05, "density_g_per_cm3": 17.07, "formation_energy_eV_per_atom": -0.286, "band_gap_eV": 0.0, "magnetic_order": "none"}, "structure": {"cell": {"a": 5.867, "c": 8.388}, "sites": [["U", "4b", 0, 0.5, 0.25], ["U", "8h", 0.2205, 0.7205, 0], ["Si", "4a", 0, 0, 0.25]], "relaxed_in": "revPBE+D3", "starting_structure": "a measured one from the Crystallography Open Database", "before_relaxation": {"space_group": "I4/mcm", "cell": {"a": 6.033, "c": 8.69}, "sites": [["U", "4b", 0, 0.5, 0.25], ["U", "8h", 0.226, 0.726, 0], ["Si", "4a", 0, 0, 0.25]]}}, "measured": ["Measured at an unlisted temperature: a = 6.033 Å and c = 8.690 Å (Kimmel and Nadiv, Acta Crystallographica B 31, 1351, 1975; COD 2106537). The relaxed volume is 8.7% smaller. In the measured cell, the relaxed fractional coordinates put every atom within 0.05 Å of its measured place."], "notes_on_the_results": {"notes": ["Relaxed U₃Si: space group I4/mcm, 8 atoms in the primitive cell, 18.05 Å³ per atom, 17.07 g/cm³", "Neighbours: U1 has 8 U (4 at 2.78 and 4 at 3.13 Å) and 4 Si at 2.93 Å [cuboctahedron]. U2 has 8 U (2 at 2.78, 4 at 2.95 and 2 at 3.13 Å) and 4 Si at 2.96 Å [cuboctahedron]. Si has 12 U (4 at 2.93 and 8 at 2.96 Å) [cuboctahedron].", "Formation energy: −0.286 eV per atom, from α-U (space group Cmcm) and Si (space group Fd-3m).", "Magnetism: no moments. No lower state came from starting with parallel or opposed spins.", "Band gap (revPBE+D3): none, so it is a metal. The density of states at the Fermi level, averaged over about 0.1 eV, is 2.00 per eV per atom. Spin–orbit coupling, which is left out, splits the 5f bands of uranium, and DFT can miss strong correlation in them, so the real states at the Fermi level may be quite different."]}, "run_times": {"this_calculation": ["revPBE+D3 single point, 12 runs: from 3 s (8 atoms, 6×6×6 k-mesh, light settings) to 2.1 min (8 atoms, 6×6×6 k-mesh, spin-polarised, light settings) on 4 vCPUs, summing to 8.6 min.", "revPBE+D3 relaxation (8 atoms, 7×7×7 k-mesh, 7 steps): 44 s on 4 vCPUs (AMD EPYC).", "revPBE+D3 single point with band energies (8 atoms, 7×7×7 k-mesh, bands at 145 k-points): 17 s on 4 vCPUs (AMD EPYC).", "s-dftd3, D3 dispersion energies at several volumes (8 atoms): 1 s on 4 vCPUs (AMD EPYC).", "Together these used 38 vCPU-minutes."]}}